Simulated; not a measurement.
{"material": "amorphous Ga₀.₈Si₀.₂O₀.₉₇N₀.₄₂ on 4H-SiC", "family": "amorphous insulators on GaN and silicon carbide", "design": {"channel": "4H-SiC", "host": "Ga", "guest": "Si", "share": 0.2, "nitrogen": 0.3}, "what": "one periodic stack of amorphous Ga₀.₈Si₀.₂O₀.₉₇N₀.₄₂ and 4H-SiC(0001), with two interfaces", "formula": "Ga40C120H24N24O56Si130", "method": "Quenched from the melt with the learned potential PET-MAD, and partly relaxed in r²SCAN with the channel's inner planes held. The barriers use this stack's line-up, HSE06 edges for the channel, and dielectric-dependent PBE0 edges for the vibrating glass. The channel is two mirrored halves, whose backs are capped with hydrogen and face each other across a gap.", "check_against_measurements": {"summary": "Barriers for holes were compared with 18 photoemission values from three groups, mostly of simple oxides on GaN. A change of insulator within one group's values was 0.63 eV off, against 1.03 eV for predicting no change, but among the metal oxides alone it was hardly better than predicting no change. Barriers for electrons failed the same check (1.6 eV off, no better than no change), and oxynitrides, the interface's own dipole and the other properties are unchecked.", "properties": {"barrier for holes": {"bar": "missed, with an error in a change of 0.63 eV, where 0.5 was allowed and predicting no change gives 1.03", "least_change_taken_as_resolved": "0.65 eV"}}, "failed": {"barrier for electrons": "an error in a change of 1.63 eV, against a bar of 0.50 and 1.60 for predicting no change"}}, "known_limit": "Against 12 measured cases on GaN and SiC, ten of this method's conduction edges were within about 0.8 eV, as often high as low. MgO's was about 3 eV too low, and that of an oxide of Al and Ti 1.5 eV too high. So a change in the barrier for electrons between insulators was no better than predicting none.", "caveats": ["By our own rule, a cell is partly crystallised if its cations' strongest Bragg peak is over half a perfect crystal's. Glassy ones have 0.15 to 0.4 of it, and some lie between.", "The hybrid's gaps of these glasses can miss those of real films by about 2 eV either way. Silica's is 9.9 eV against a measured 8.9 (Afanas'ev and Stesmans, 2000), and MgO's barriers on GaN are 2.3 eV for holes and 0.1 for electrons, against a measured 1.2 and 2.8 (Supardan and colleagues, 2019)."], "quench_ps": 13.8, "partly_crystallised": false, "strongest_bragg_peak_of_the_cations": 0.195, "barriers_ev": {"electrons": 0.11, "holes": 0.757}, "r2scan_gap_at_one_k_point_ev": 0.021, "largest_force_left_ev_angstrom": 0.058, "structure_from_learned_potential": {"lattice_angstrom": [[9.228, 5.328, 0.0], [-9.228, 5.328, 0.0], [0.0, 0.0, 47.547]], "sites_fractional": [["Si", 0.001, 0.5038, 0.5786], ["Si", 0.1654, 0.8401, 0.5755], ["Si", 0.0034, 0.0075, 0.5767], ["Si", 0.1755, 0.3447, 0.5793], ["Si", 0.3392, 0.6743, 0.5771], ["Si", 0.334, 0.1717, 0.5761], ["Si", 0.5035, 0.5098, 0.5752], ["Si", 0.6697, 0.8401, 0.5768], ["Si", 0.5016, 0.005, 0.5741], ["Si", 0.6703, 0.3394, 0.5749], ["Si", 0.8282, 0.6683, 0.575], ["Si", 0.8353, 0.1737, 0.5772], ["C", 0.1693, 0.6721, 0.5651], ["C", 0.3336, 0.0042, 0.5625], ["C", 0.1697, 0.1749, 0.5638], ["C", 0.336, 0.5074, 0.5633], ["C", 0.503, 0.8385, 0.5631], ["C", 0.5016, 0.3393, 0.5637], ["C", 0.6669, 0.6739, 0.5619], ["C", 0.8356, 0.0062, 0.5642], ["C", 0.669, 0.1716, 0.5624], ["C", 0.8367, 0.5043, 0.5628], ["C", 0.9987, 0.8372, 0.5627], ["C", 0.0049, 0.3393, 0.565], ["Si", 0.1668, 0.6671, 0.5241], ["Si", 0.3329, 0.0005, 0.5229], ["Si", 0.167, 0.1686, 0.5239], ["Si", 0.3332, 0.501, 0.5235], ["Si", 0.5005, 0.8336, 0.5232], ["Si", 0.4999, 0.3342, 0.5234], ["Si", 0.6667, 0.6682, 0.5228], ["Si", 0.8338, 0.001, 0.5238], ["Si", 0.6675, 0.1675, 0.523], ["Si", 0.8344, 0.5005, 0.5233], ["Si", 0.9997, 0.8341, 0.5232], ["Si", 0.0011, 0.3344, 0.5244], ["C", 0.1667, 0.5, 0.5103], ["C", 0.3333, 0.8333, 0.5103], ["C", 0.1667, 1.0, 0.5103], ["C", 0.3333, 0.3333, 0.5103], ["C", 0.5, 0.6667, 0.5103], ["C", 0.5, 0.1667, 0.5103], ["C", 0.6667, 0.5, 0.5103], ["C", 0.8333, 0.8333, 0.5103], ["C", 0.6667, 1.0, 0.5103], ["C", 0.8333, 0.3333, 0.5103], ["C", 0.0, 0.6667, 0.5103], ["C", 0.0, 0.1667, 0.5103], ["Si", 0.1667, 0.5, 0.4704], ["Si", 0.3333, 0.8333, 0.4704], ["Si", 0.1667, 1.0, 0.4704], ["Si", 0.3333, 0.3333, 0.4704], ["Si", 0.5, 0.6667, 0.4704], ["Si", 0.5, 0.1667, 0.4704], ["Si", 0.6667, 0.5, 0.4704], ["Si", 0.8333, 0.8333, 0.4704], ["Si", 0.6667, 1.0, 0.4704], ["Si", 0.8333, 0.3333, 0.4704], ["Si", 0.0, 0.6667, 0.4704], ["Si", 0.0, 0.1667, 0.4704], ["C", 0.1667, 0.6667, 0.4572], ["C", 0.3333, 0.0, 0.4572], ["C", 0.1667, 0.1667, 0.4572], ["C", 0.3333, 0.5, 0.4572], ["C", 0.5, 0.8333, 0.4572], ["C", 0.5, 0.3333, 0.4572], ["C", 0.6667, 0.6667, 0.4572], ["C", 0.8333, 0.0, 0.4572], ["C", 0.6667, 0.1667, 0.4572], ["C", 0.8333, 0.5, 0.4572], ["C", 0.0, 0.8333, 0.4572], ["C", 0.0, 0.3333, 0.4572], ["Si", 0.1667, 0.6667, 0.4175], ["Si", 0.3333, 0.0, 0.4175], ["Si", 0.1667, 0.1667, 0.4175], ["Si", 0.3333, 0.5, 0.4175], ["Si", 0.5, 0.8333, 0.4175], ["Si", 0.5, 0.3333, 0.4175], ["Si", 0.6667, 0.6667, 0.4175], ["Si", 0.8333, 0.0, 0.4175], ["Si", 0.6667, 0.1667, 0.4175], ["Si", 0.8333, 0.5, 0.4175], ["Si", 0.0, 0.8333, 0.4175], ["Si", 0.0, 0.3333, 0.4175], ["C", 1.0, 0.5, 0.4044], ["C", 0.1667, 0.8333, 0.4044], ["C", 0.0, 0.0, 0.4044], ["C", 0.1667, 0.3333, 0.4044], ["C", 0.3333, 0.6667, 0.4044], ["C", 0.3333, 0.1667, 0.4044], ["C", 0.5, 0.5, 0.4044], ["C", 0.6667, 0.8333, 0.4044], ["C", 0.5, 1.0, 0.4044], ["C", 0.6667, 0.3333, 0.4044], ["C", 0.8333, 0.6667, 0.4044], ["C", 0.8333, 0.1667, 0.4044], ["Si", 1.0, 0.5, 0.3645], ["Si", 0.1667, 0.8333, 0.3645], ["Si", 0.0, 0.0, 0.3645], ["Si", 0.1667, 0.3333, 0.3645], ["Si", 0.3333, 0.6667, 0.3645], ["Si", 0.3333, 0.1667, 0.3645], ["Si", 0.5, 0.5, 0.3645], ["Si", 0.6667, 0.8333, 0.3645], ["Si", 0.5, 1.0, 0.3645], ["Si", 0.6667, 0.3333, 0.3645], ["Si", 0.8333, 0.6667, 0.3645], ["Si", 0.8333, 0.1667, 0.3645], ["C", 0.1667, 0.6667, 0.3513], ["C", 0.3333, 0.0, 0.3513], ["C", 0.1667, 0.1667, 0.3513], ["C", 0.3333, 0.5, 0.3513], ["C", 0.5, 0.8333, 0.3513], ["C", 0.5, 0.3333, 0.3513], ["C", 0.6667, 0.6667, 0.3513], ["C", 0.8333, 0.0, 0.3513], ["C", 0.6667, 0.1667, 0.3513], ["C", 0.8333, 0.5, 0.3513], ["C", 0.0, 0.8333, 0.3513], ["C", 0.0, 0.3333, 0.3513], ["H", 0.1667, 0.6667, 0.3288], ["H", 0.3333, 0.0, 0.3288], ["H", 0.1667, 0.1667, 0.3288], ["H", 0.3333, 0.5, 0.3288], ["H", 0.5, 0.8333, 0.3288], ["H", 0.5, 0.3333, 0.3288], ["H", 0.6667, 0.6667, 0.3288], ["H", 0.8333, 0.0, 0.3288], ["H", 0.6667, 0.1667, 0.3288], ["H", 0.8333, 0.5, 0.3288], ["H", 0.0, 0.8333, 0.3288], ["H", 0.0, 0.3333, 0.3288], ["Si", 0.9969, 0.5045, 0.9995], ["Si", 0.1672, 0.8333, 0.0003], ["Si", 0.0015, 0.0042, 0.9985], ["Si", 0.1688, 0.3386, 0.0009], ["Si", 0.3323, 0.6676, 0.0015], ["Si", 0.332, 0.1676, 0.9994], ["Si", 0.4989, 0.4993, 0.0024], ["Si", 0.6651, 0.8321, 0.999], ["Si", 0.4953, 0.996, 0.9985], ["Si", 0.6664, 0.3368, 0.998], ["Si", 0.8269, 0.6681, 0.0004], ["Si", 0.8353, 0.1676, 0.9984], ["C", 0.1651, 0.6672, 0.0141], ["C", 0.3327, 0.0013, 0.0132], ["C", 0.1667, 0.1698, 0.0132], ["C", 0.3336, 0.5021, 0.0144], ["C", 0.5005, 0.8346, 0.0135], ["C", 0.4991, 0.3319, 0.0134], ["C", 0.6639, 0.6677, 0.0144], ["C", 0.8326, 0.9999, 0.0123], ["C", 0.6645, 0.166, 0.0108], ["C", 0.8308, 0.5027, 0.0134], ["C", 0.999, 0.8346, 0.0121], ["C", 0.9998, 0.3364, 0.0131], ["Si", 0.1661, 0.6666, 0.0531], ["Si", 0.3336, 0.0004, 0.0526], ["Si", 0.1664, 0.167, 0.0527], ["Si", 0.3331, 0.5003, 0.0536], ["Si", 0.5006, 0.8341, 0.0528], ["Si", 0.5001, 0.3326, 0.0528], ["Si", 0.6665, 0.6672, 0.0534], ["Si", 0.8332, 0.0, 0.0522], ["Si", 0.6661, 0.1664, 0.0517], ["Si", 0.8328, 0.5003, 0.0527], ["Si", 0.9999, 0.8336, 0.0524], ["Si", 0.9997, 0.3337, 0.0526], ["C", 0.1667, 0.5, 0.0661], ["C", 0.3333, 0.8333, 0.0661], ["C", 0.1667, 1.0, 0.0661], ["C", 0.3333, 0.3333, 0.0661], ["C", 0.5, 0.6667, 0.0661], ["C", 0.5, 0.1667, 0.0661], ["C", 0.6667, 0.5, 0.0661], ["C", 0.8333, 0.8333, 0.0661], ["C", 0.6667, 1.0, 0.0661], ["C", 0.8333, 0.3333, 0.0661], ["C", 0.0, 0.6667, 0.0661], ["C", 0.0, 0.1667, 0.0661], ["Si", 0.1667, 0.5, 0.1059], ["Si", 0.3333, 0.8333, 0.1059], ["Si", 0.1667, 1.0, 0.1059], ["Si", 0.3333, 0.3333, 0.1059], ["Si", 0.5, 0.6667, 0.1059], ["Si", 0.5, 0.1667, 0.1059], ["Si", 0.6667, 0.5, 0.1059], ["Si", 0.8333, 0.8333, 0.1059], ["Si", 0.6667, 1.0, 0.1059], ["Si", 0.8333, 0.3333, 0.1059], ["Si", 0.0, 0.6667, 0.1059], ["Si", 0.0, 0.1667, 0.1059], ["C", 0.1667, 0.6667, 0.1192], ["C", 0.3333, 0.0, 0.1192], ["C", 0.1667, 0.1667, 0.1192], ["C", 0.3333, 0.5, 0.1192], ["C", 0.5, 0.8333, 0.1192], ["C", 0.5, 0.3333, 0.1192], ["C", 0.6667, 0.6667, 0.1192], ["C", 0.8333, 0.0, 0.1192], ["C", 0.6667, 0.1667, 0.1192], ["C", 0.8333, 0.5, 0.1192], ["C", 0.0, 0.8333, 0.1192], ["C", 0.0, 0.3333, 0.1192], ["Si", 0.1667, 0.6667, 0.1589], ["Si", 0.3333, 0.0, 0.1589], ["Si", 0.1667, 0.1667, 0.1589], ["Si", 0.3333, 0.5, 0.1589], ["Si", 0.5, 0.8333, 0.1589], ["Si", 0.5, 0.3333, 0.1589], ["Si", 0.6667, 0.6667, 0.1589], ["Si", 0.8333, 0.0, 0.1589], ["Si", 0.6667, 0.1667, 0.1589], ["Si", 0.8333, 0.5, 0.1589], ["Si", 0.0, 0.8333, 0.1589], ["Si", 0.0, 0.3333, 0.1589], ["C", 1.0, 0.5, 0.172], ["C", 0.1667, 0.8333, 0.172], ["C", 0.0, 0.0, 0.172], ["C", 0.1667, 0.3333, 0.172], ["C", 0.3333, 0.6667, 0.172], ["C", 0.3333, 0.1667, 0.172], ["C", 0.5, 0.5, 0.172], ["C", 0.6667, 0.8333, 0.172], ["C", 0.5, 1.0, 0.172], ["C", 0.6667, 0.3333, 0.172], ["C", 0.8333, 0.6667, 0.172], ["C", 0.8333, 0.1667, 0.172], ["Si", 1.0, 0.5, 0.2118], ["Si", 0.1667, 0.8333, 0.2118], ["Si", 0.0, 0.0, 0.2118], ["Si", 0.1667, 0.3333, 0.2118], ["Si", 0.3333, 0.6667, 0.2118], ["Si", 0.3333, 0.1667, 0.2118], ["Si", 0.5, 0.5, 0.2118], ["Si", 0.6667, 0.8333, 0.2118], ["Si", 0.5, 1.0, 0.2118], ["Si", 0.6667, 0.3333, 0.2118], ["Si", 0.8333, 0.6667, 0.2118], ["Si", 0.8333, 0.1667, 0.2118], ["C", 0.1667, 0.6667, 0.2251], ["C", 0.3333, 0.0, 0.2251], ["C", 0.1667, 0.1667, 0.2251], ["C", 0.3333, 0.5, 0.2251], ["C", 0.5, 0.8333, 0.2251], ["C", 0.5, 0.3333, 0.2251], ["C", 0.6667, 0.6667, 0.2251], ["C", 0.8333, 0.0, 0.2251], ["C", 0.6667, 0.1667, 0.2251], ["C", 0.8333, 0.5, 0.2251], ["C", 0.0, 0.8333, 0.2251], ["C", 0.0, 0.3333, 0.2251], ["H", 0.1667, 0.6667, 0.2476], ["H", 0.3333, 0.0, 0.2476], ["H", 0.1667, 0.1667, 0.2476], ["H", 0.3333, 0.5, 0.2476], ["H", 0.5, 0.8333, 0.2476], ["H", 0.5, 0.3333, 0.2476], ["H", 0.6667, 0.6667, 0.2476], ["H", 0.8333, 0.0, 0.2476], ["H", 0.6667, 0.1667, 0.2476], ["H", 0.8333, 0.5, 0.2476], ["H", 0.0, 0.8333, 0.2476], ["H", 0.0, 0.3333, 0.2476], ["O", 0.7619, 0.3668, 0.7343], ["Ga", 0.605, 0.4032, 0.8421], ["Ga", 0.3607, 0.5242, 0.6339], ["O", 0.3599, 0.6861, 0.6125], ["Ga", 0.6449, 0.9218, 0.732], ["Ga", 0.1709, 0.0883, 0.9416], ["O", 0.2621, 0.5523, 0.6639], ["N", 0.8106, 0.7353, 0.8074], ["O", 0.0388, 0.2533, 0.7089], ["Ga", 0.4175, 0.0446, 0.847], ["Ga", 0.092, 0.433, 0.7881], ["O", 0.4338, 0.5298, 0.8011], ["O", 0.6608, 0.8176, 0.9651], ["O", 0.4991, 0.0039, 0.609], ["O", 0.9125, 0.8147, 0.8735], ["N", 0.5619, 0.9907, 0.8506], ["O", 0.8202, 0.797, 0.653], ["Si", 0.6797, 0.6848, 0.6291], ["O", 0.3283, 0.6768, 0.9672], ["Ga", 0.8323, 0.5159, 0.9481], ["Ga", 0.2017, 0.8469, 0.8962], ["O", 0.8492, 0.2318, 0.8563], ["Ga", 0.6993, 0.2445, 0.8948], ["Ga", 0.8613, 0.9864, 0.6345], ["O", 0.8745, 0.0445, 0.8132], ["N", 0.1597, 0.9093, 0.7199], ["N", 0.0452, 0.6791, 0.6631], ["Si", 0.887, 0.6491, 0.8845], ["Si", 0.2693, 0.0837, 0.7916], ["N", 0.0658, 0.1534, 0.868], ["Ga", 0.5309, 0.059, 0.684], ["N", 0.0492, 0.6579, 0.883], ["O", 0.3583, 0.0162, 0.8089], ["N", 0.5839, 0.7362, 0.854], ["Ga", 0.0012, 0.3458, 0.9506], ["N", 0.5913, 0.2361, 0.8557], ["Ga", 0.3537, 0.4247, 0.9398], ["O", 0.1796, 0.361, 0.9661], ["O", 0.4664, 0.9616, 0.9643], ["O", 0.802, 0.6596, 0.9659], ["Ga", 0.5118, 0.8625, 0.6313], ["O", 0.8278, 0.1733, 0.6116], ["Si", 0.1678, 0.0128, 0.6257], ["Si", 0.1746, 0.3112, 0.7292], ["Ga", 0.1145, 0.7425, 0.7435], ["O", 0.1249, 0.9565, 0.9133], ["O", 0.4955, 0.5002, 0.9681], ["Ga", 0.6348, 0.6625, 0.9442], ["O", 0.5167, 0.5372, 0.6098], ["O", 0.4343, 0.7423, 0.7278], ["N", 0.985, 0.5064, 0.6149], ["O", 0.0981, 0.9829, 0.7897], ["O", 0.133, 0.3454, 0.7602], ["O", 0.3158, 0.2379, 0.8064], ["N", 0.8035, 0.6571, 0.6104], ["Ga", 0.7158, 0.0326, 0.7884], ["Ga", 0.9314, 0.5284, 0.6936], ["O", 0.3303, 0.7374, 0.8386], ["Ga", 0.8943, 0.5957, 0.8001], ["O", 0.7537, 0.5676, 0.8609], ["O", 0.2045, 0.3752, 0.6133], ["O", 0.7231, 0.1876, 0.8071], ["O", 0.1875, 0.8304, 0.9661], ["Ga", 0.6126, 0.1832, 0.736], ["Ga", 0.6207, 0.5829, 0.7906], ["O", 0.3127, 0.4692, 0.7175], ["N", 0.1612, 0.3749, 0.8215], ["O", 0.5648, 0.6125, 0.6567], ["Ga", 0.4964, 0.1702, 0.6266], ["Si", 0.6933, 0.1632, 0.8403], ["N", 0.9894, 0.5059, 0.9636], ["Si", 0.2951, 0.084, 0.7275], ["O", 0.4307, 0.4114, 0.8489], ["Ga", 0.0844, 0.0014, 0.8771], ["O", 0.2328, 0.2597, 0.9198], ["Ga", 0.0898, 0.5256, 0.6498], ["N", 0.3272, 0.1529, 0.6125], ["Ga", 0.1352, 0.8516, 0.6834], ["Ga", 0.5001, 0.6114, 0.7331], ["O", 0.0141, 0.0127, 0.9648], ["Ga", 0.7574, 0.7452, 0.8453], ["Ga", 0.1707, 0.5542, 0.8397], ["O", 0.4524, 0.8864, 0.6651], ["O", 0.5423, 0.857, 0.8026], ["Ga", 0.989, 0.1976, 0.8371], ["N", 0.0198, 0.0159, 0.6128], ["O", 0.2374, 0.7666, 0.7719], ["O", 0.6728, 0.3555, 0.9643], ["O", 0.6643, 0.3263, 0.6096], ["N", 0.0229, 0.528, 0.8113], ["N", 0.2955, 0.7745, 0.9177], ["N", 0.0962, 0.5999, 0.7169], ["Ga", 0.8821, 0.203, 0.6881], ["O", 0.8185, 0.0548, 0.6638], ["O", 0.6822, 0.4559, 0.8062], ["Ga", 0.1462, 0.3142, 0.8903], ["O", 0.8062, 0.5866, 0.9146], ["O", 0.6729, 0.7776, 0.7138], ["O", 0.0475, 0.3849, 0.914], ["O", 0.6155, 0.1971, 0.6553], ["O", 0.6973, 0.0926, 0.7074], ["O", 0.181, 0.0023, 0.6588], ["Ga", 0.2679, 0.6141, 0.7059], ["Ga", 0.4132, 0.9074, 0.7804], ["N", 0.5948, 0.5399, 0.7528], ["N", 0.9128, 0.3748, 0.6686], ["Si", 0.3222, 0.8131, 0.9519], ["O", 0.248, 0.9785, 0.8665], ["N", 0.583, 0.0233, 0.7585], ["O", 0.798, 0.5957, 0.7012], ["N", 0.4921, 0.571, 0.9162], ["O", 0.7916, 0.9511, 0.7622], ["O", 0.2377, 0.2012, 0.7274], ["O", 0.9226, 0.6463, 0.7612], ["Si", 0.5061, 0.8229, 0.837], ["Ga", 0.9059, 0.9205, 0.789], ["O", 0.1506, 0.8539, 0.6109], ["Ga", 0.4529, 0.5881, 0.8782], ["Ga", 0.8067, 0.3086, 0.6342], ["Ga", 0.1592, 0.5844, 0.9022], ["O", 0.3288, 0.1716, 0.9653], ["O", 0.3429, 0.0958, 0.7611], ["Si", 0.3313, 0.3871, 0.8194], ["Ga", 0.7271, 0.708, 0.6854], ["Ga", 0.9653, 0.6731, 0.6282], ["N", 0.4539, 0.13, 0.7107], ["Ga", 0.7524, 0.5314, 0.7395], ["N", 0.2447, 0.5109, 0.8761], ["N", 0.6692, 0.8377, 0.6147], ["O", 0.8557, 0.1768, 0.9646]]}, "structure_after_r2scan": {"lattice_angstrom": [[9.228, 5.328, 0.0], [-9.228, 5.328, 0.0], [0.0, 0.0, 47.547]], "sites_fractional": [["Si", 0.9994, 0.4981, 0.5784], ["Si", 0.1644, 0.8351, 0.5755], ["Si", 0.0027, 0.0027, 0.577], ["Si", 0.1741, 0.3399, 0.5789], ["Si", 0.3379, 0.6692, 0.577], ["Si", 0.3326, 0.1666, 0.5765], ["Si", 0.5026, 0.5049, 0.5748], ["Si", 0.6689, 0.8347, 0.5767], ["Si", 0.5005, 0.0, 0.5743], ["Si", 0.6685, 0.334, 0.5753], ["Si", 0.8273, 0.663, 0.575], ["Si", 0.8342, 0.1686, 0.577], ["C", 0.1683, 0.6677, 0.5651], ["C", 0.333, 0.0001, 0.5626], ["C", 0.1687, 0.1704, 0.5639], ["C", 0.3353, 0.5032, 0.563], ["C", 0.5023, 0.8342, 0.5631], ["C", 0.5005, 0.3347, 0.5638], ["C", 0.6664, 0.6696, 0.5618], ["C", 0.8349, 0.0016, 0.5641], ["C", 0.6676, 0.1672, 0.5624], ["C", 0.8352, 0.4994, 0.5629], ["C", 0.9979, 0.8329, 0.5627], ["C", 0.0037, 0.3346, 0.5646], ["Si", 0.1667, 0.6664, 0.5241], ["Si", 0.3328, 0.9998, 0.5231], ["Si", 0.167, 0.1677, 0.5239], ["Si", 0.3331, 0.5004, 0.5235], ["Si", 0.5005, 0.833, 0.5233], ["Si", 0.4996, 0.3332, 0.5235], ["Si", 0.6667, 0.6676, 0.5228], ["Si", 0.8337, 0.0002, 0.5239], ["Si", 0.6673, 0.1669, 0.5231], ["Si", 0.834, 0.4995, 0.5234], ["Si", 0.9995, 0.8333, 0.5233], ["Si", 0.001, 0.3336, 0.5243], ["C", 0.1667, 0.5, 0.5103], ["C", 0.3333, 0.8333, 0.5103], ["C", 0.1667, 1.0, 0.5103], ["C", 0.3333, 0.3333, 0.5103], ["C", 0.5, 0.6667, 0.5103], ["C", 0.5, 0.1667, 0.5103], ["C", 0.6667, 0.5, 0.5103], ["C", 0.8333, 0.8333, 0.5103], ["C", 0.6667, 1.0, 0.5103], ["C", 0.8333, 0.3333, 0.5103], ["C", 0.0, 0.6667, 0.5103], ["C", 0.0, 0.1667, 0.5103], ["Si", 0.1667, 0.5, 0.4704], ["Si", 0.3333, 0.8333, 0.4704], ["Si", 0.1667, 1.0, 0.4704], ["Si", 0.3333, 0.3333, 0.4704], ["Si", 0.5, 0.6667, 0.4704], ["Si", 0.5, 0.1667, 0.4704], ["Si", 0.6667, 0.5, 0.4704], ["Si", 0.8333, 0.8333, 0.4704], ["Si", 0.6667, 1.0, 0.4704], ["Si", 0.8333, 0.3333, 0.4704], ["Si", 0.0, 0.6667, 0.4704], ["Si", 0.0, 0.1667, 0.4704], ["C", 0.1667, 0.6667, 0.4572], ["C", 0.3333, 0.0, 0.4572], ["C", 0.1667, 0.1667, 0.4572], ["C", 0.3333, 0.5, 0.4572], ["C", 0.5, 0.8333, 0.4572], ["C", 0.5, 0.3333, 0.4572], ["C", 0.6667, 0.6667, 0.4572], ["C", 0.8333, 0.0, 0.4572], ["C", 0.6667, 0.1667, 0.4572], ["C", 0.8333, 0.5, 0.4572], ["C", 0.0, 0.8333, 0.4572], ["C", 0.0, 0.3333, 0.4572], ["Si", 0.1667, 0.6667, 0.4175], ["Si", 0.3333, 0.0, 0.4175], ["Si", 0.1667, 0.1667, 0.4175], ["Si", 0.3333, 0.5, 0.4175], ["Si", 0.5, 0.8333, 0.4175], ["Si", 0.5, 0.3333, 0.4175], ["Si", 0.6667, 0.6667, 0.4175], ["Si", 0.8333, 0.0, 0.4175], ["Si", 0.6667, 0.1667, 0.4175], ["Si", 0.8333, 0.5, 0.4175], ["Si", 0.0, 0.8333, 0.4175], ["Si", 0.0, 0.3333, 0.4175], ["C", 1.0, 0.5, 0.4044], ["C", 0.1667, 0.8333, 0.4044], ["C", 0.0, 0.0, 0.4044], ["C", 0.1667, 0.3333, 0.4044], ["C", 0.3333, 0.6667, 0.4044], ["C", 0.3333, 0.1667, 0.4044], ["C", 0.5, 0.5, 0.4044], ["C", 0.6667, 0.8333, 0.4044], ["C", 0.5, 1.0, 0.4044], ["C", 0.6667, 0.3333, 0.4044], ["C", 0.8333, 0.6667, 0.4044], ["C", 0.8333, 0.1667, 0.4044], ["Si", 1.0, 0.5, 0.3645], ["Si", 0.1667, 0.8333, 0.3645], ["Si", 0.0, 0.0, 0.3645], ["Si", 0.1667, 0.3333, 0.3645], ["Si", 0.3333, 0.6667, 0.3645], ["Si", 0.3333, 0.1667, 0.3645], ["Si", 0.5, 0.5, 0.3645], ["Si", 0.6667, 0.8333, 0.3645], ["Si", 0.5, 1.0, 0.3645], ["Si", 0.6667, 0.3333, 0.3645], ["Si", 0.8333, 0.6667, 0.3645], ["Si", 0.8333, 0.1667, 0.3645], ["C", 0.1667, 0.6667, 0.3513], ["C", 0.3333, 0.0, 0.3513], ["C", 0.1667, 0.1667, 0.3513], ["C", 0.3333, 0.5, 0.3513], ["C", 0.5, 0.8333, 0.3513], ["C", 0.5, 0.3333, 0.3513], ["C", 0.6667, 0.6667, 0.3513], ["C", 0.8333, 0.0, 0.3513], ["C", 0.6667, 0.1667, 0.3513], ["C", 0.8333, 0.5, 0.3513], ["C", 0.0, 0.8333, 0.3513], ["C", 0.0, 0.3333, 0.3513], ["H", 0.1667, 0.6667, 0.3288], ["H", 0.3333, 0.0, 0.3288], ["H", 0.1667, 0.1667, 0.3288], ["H", 0.3333, 0.5, 0.3288], ["H", 0.5, 0.8333, 0.3288], ["H", 0.5, 0.3333, 0.3288], ["H", 0.6667, 0.6667, 0.3288], ["H", 0.8333, 0.0, 0.3288], ["H", 0.6667, 0.1667, 0.3288], ["H", 0.8333, 0.5, 0.3288], ["H", 0.0, 0.8333, 0.3288], ["H", 0.0, 0.3333, 0.3288], ["Si", 0.9975, 0.5017, 0.9994], ["Si", 0.1672, 0.8309, 1.0], ["Si", 0.0007, 0.0012, 0.9984], ["Si", 0.1687, 0.3357, 0.0008], ["Si", 0.3322, 0.6649, 0.0018], ["Si", 0.3318, 0.1661, 0.9993], ["Si", 0.4981, 0.4969, 0.0028], ["Si", 0.6643, 0.8297, 0.9988], ["Si", 0.4949, 0.9934, 0.9983], ["Si", 0.6657, 0.3337, 0.998], ["Si", 0.8266, 0.6655, 0.9997], ["Si", 0.8344, 0.1651, 0.9984], ["C", 0.1645, 0.6649, 0.014], ["C", 0.3321, 0.9995, 0.0129], ["C", 0.1656, 0.1667, 0.0131], ["C", 0.3325, 0.4994, 0.0145], ["C", 0.5, 0.8323, 0.0135], ["C", 0.4985, 0.3294, 0.0134], ["C", 0.664, 0.6655, 0.0141], ["C", 0.8316, 0.9971, 0.0121], ["C", 0.6636, 0.1632, 0.0108], ["C", 0.8304, 0.5002, 0.0131], ["C", 0.9982, 0.8315, 0.0117], ["C", 0.9994, 0.3335, 0.013], ["Si", 0.166, 0.6663, 0.0531], ["Si", 0.3336, 0.0004, 0.0525], ["Si", 0.1665, 0.1667, 0.0526], ["Si", 0.333, 0.5001, 0.0536], ["Si", 0.5009, 0.834, 0.0528], ["Si", 0.5001, 0.3321, 0.0528], ["Si", 0.6668, 0.6671, 0.0532], ["Si", 0.8332, 0.9997, 0.0521], ["Si", 0.6659, 0.1659, 0.0517], ["Si", 0.8331, 0.5003, 0.0525], ["Si", 0.9999, 0.833, 0.0522], ["Si", 0.0001, 0.3336, 0.0525], ["C", 0.1667, 0.5, 0.0661], ["C", 0.3333, 0.8333, 0.0661], ["C", 0.1667, 1.0, 0.0661], ["C", 0.3333, 0.3333, 0.0661], ["C", 0.5, 0.6667, 0.0661], ["C", 0.5, 0.1667, 0.0661], ["C", 0.6667, 0.5, 0.0661], ["C", 0.8333, 0.8333, 0.0661], ["C", 0.6667, 1.0, 0.0661], ["C", 0.8333, 0.3333, 0.0661], ["C", 0.0, 0.6667, 0.0661], ["C", 0.0, 0.1667, 0.0661], ["Si", 0.1667, 0.5, 0.1059], ["Si", 0.3333, 0.8333, 0.1059], ["Si", 0.1667, 1.0, 0.1059], ["Si", 0.3333, 0.3333, 0.1059], ["Si", 0.5, 0.6667, 0.1059], ["Si", 0.5, 0.1667, 0.1059], ["Si", 0.6667, 0.5, 0.1059], ["Si", 0.8333, 0.8333, 0.1059], ["Si", 0.6667, 1.0, 0.1059], ["Si", 0.8333, 0.3333, 0.1059], ["Si", 0.0, 0.6667, 0.1059], ["Si", 0.0, 0.1667, 0.1059], ["C", 0.1667, 0.6667, 0.1192], ["C", 0.3333, 0.0, 0.1192], ["C", 0.1667, 0.1667, 0.1192], ["C", 0.3333, 0.5, 0.1192], ["C", 0.5, 0.8333, 0.1192], ["C", 0.5, 0.3333, 0.1192], ["C", 0.6667, 0.6667, 0.1192], ["C", 0.8333, 0.0, 0.1192], ["C", 0.6667, 0.1667, 0.1192], ["C", 0.8333, 0.5, 0.1192], ["C", 0.0, 0.8333, 0.1192], ["C", 0.0, 0.3333, 0.1192], ["Si", 0.1667, 0.6667, 0.1589], ["Si", 0.3333, 0.0, 0.1589], ["Si", 0.1667, 0.1667, 0.1589], ["Si", 0.3333, 0.5, 0.1589], ["Si", 0.5, 0.8333, 0.1589], ["Si", 0.5, 0.3333, 0.1589], ["Si", 0.6667, 0.6667, 0.1589], ["Si", 0.8333, 0.0, 0.1589], ["Si", 0.6667, 0.1667, 0.1589], ["Si", 0.8333, 0.5, 0.1589], ["Si", 0.0, 0.8333, 0.1589], ["Si", 0.0, 0.3333, 0.1589], ["C", 1.0, 0.5, 0.172], ["C", 0.1667, 0.8333, 0.172], ["C", 0.0, 0.0, 0.172], ["C", 0.1667, 0.3333, 0.172], ["C", 0.3333, 0.6667, 0.172], ["C", 0.3333, 0.1667, 0.172], ["C", 0.5, 0.5, 0.172], ["C", 0.6667, 0.8333, 0.172], ["C", 0.5, 1.0, 0.172], ["C", 0.6667, 0.3333, 0.172], ["C", 0.8333, 0.6667, 0.172], ["C", 0.8333, 0.1667, 0.172], ["Si", 1.0, 0.5, 0.2118], ["Si", 0.1667, 0.8333, 0.2118], ["Si", 0.0, 0.0, 0.2118], ["Si", 0.1667, 0.3333, 0.2118], ["Si", 0.3333, 0.6667, 0.2118], ["Si", 0.3333, 0.1667, 0.2118], ["Si", 0.5, 0.5, 0.2118], ["Si", 0.6667, 0.8333, 0.2118], ["Si", 0.5, 1.0, 0.2118], ["Si", 0.6667, 0.3333, 0.2118], ["Si", 0.8333, 0.6667, 0.2118], ["Si", 0.8333, 0.1667, 0.2118], ["C", 0.1667, 0.6667, 0.2251], ["C", 0.3333, 0.0, 0.2251], ["C", 0.1667, 0.1667, 0.2251], ["C", 0.3333, 0.5, 0.2251], ["C", 0.5, 0.8333, 0.2251], ["C", 0.5, 0.3333, 0.2251], ["C", 0.6667, 0.6667, 0.2251], ["C", 0.8333, 0.0, 0.2251], ["C", 0.6667, 0.1667, 0.2251], ["C", 0.8333, 0.5, 0.2251], ["C", 0.0, 0.8333, 0.2251], ["C", 0.0, 0.3333, 0.2251], ["H", 0.1667, 0.6667, 0.2476], ["H", 0.3333, 0.0, 0.2476], ["H", 0.1667, 0.1667, 0.2476], ["H", 0.3333, 0.5, 0.2476], ["H", 0.5, 0.8333, 0.2476], ["H", 0.5, 0.3333, 0.2476], ["H", 0.6667, 0.6667, 0.2476], ["H", 0.8333, 0.0, 0.2476], ["H", 0.6667, 0.1667, 0.2476], ["H", 0.8333, 0.5, 0.2476], ["H", 0.0, 0.8333, 0.2476], ["H", 0.0, 0.3333, 0.2476], ["O", 0.7548, 0.3402, 0.7341], ["Ga", 0.6051, 0.3802, 0.842], ["Ga", 0.3595, 0.5129, 0.6337], ["O", 0.3593, 0.6776, 0.6123], ["Ga", 0.6413, 0.8977, 0.7322], ["Ga", 0.1675, 0.0723, 0.9418], ["O", 0.2587, 0.5363, 0.6637], ["N", 0.8084, 0.7113, 0.8067], ["O", 0.0349, 0.2307, 0.7081], ["Ga", 0.415, 0.0195, 0.8468], ["Ga", 0.0978, 0.4128, 0.7885], ["O", 0.4304, 0.5003, 0.8005], ["O", 0.6582, 0.8125, 0.9648], ["O", 0.4971, 0.9955, 0.6092], ["O", 0.9154, 0.7929, 0.8726], ["N", 0.5612, 0.9663, 0.8504], ["O", 0.816, 0.783, 0.6535], ["Si", 0.6772, 0.6741, 0.629], ["O", 0.3276, 0.6714, 0.9675], ["Ga", 0.8311, 0.5067, 0.948], ["Ga", 0.199, 0.829, 0.8962], ["O", 0.8516, 0.2138, 0.855], ["Ga", 0.6694, 0.2174, 0.8971], ["Ga", 0.8573, 0.9714, 0.6346], ["O", 0.8753, 0.024, 0.8123], ["N", 0.1591, 0.8844, 0.7205], ["N", 0.0435, 0.664, 0.6629], ["Si", 0.8921, 0.6267, 0.8831], ["Si", 0.2662, 0.0574, 0.7921], ["N", 0.0656, 0.1349, 0.8679], ["Ga", 0.5309, 0.0402, 0.6839], ["N", 0.0568, 0.6403, 0.8811], ["O", 0.3527, 0.9854, 0.8087], ["N", 0.5834, 0.7109, 0.8536], ["Ga", 0.0021, 0.339, 0.9507], ["N", 0.5876, 0.2111, 0.8557], ["Ga", 0.3542, 0.4008, 0.9405], ["O", 0.179, 0.3537, 0.9659], ["O", 0.4654, 0.9571, 0.9641], ["O", 0.8002, 0.6524, 0.9648], ["Ga", 0.5101, 0.8525, 0.6309], ["O", 0.8254, 0.1643, 0.6112], ["Si", 0.1658, 0.0034, 0.6261], ["Si", 0.1696, 0.2872, 0.7287], ["Ga", 0.1102, 0.7144, 0.744], ["O", 0.1234, 0.9396, 0.9134], ["O", 0.4935, 0.4957, 0.9685], ["Ga", 0.6284, 0.654, 0.9451], ["O", 0.5154, 0.531, 0.6094], ["O", 0.4276, 0.7168, 0.7273], ["N", 0.9819, 0.4963, 0.6146], ["O", 0.0954, 0.9562, 0.7888], ["O", 0.1291, 0.323, 0.7596], ["O", 0.3117, 0.2089, 0.8079], ["N", 0.8018, 0.6485, 0.6104], ["Ga", 0.7141, 0.0096, 0.7883], ["Ga", 0.9289, 0.5119, 0.6925], ["O", 0.3306, 0.714, 0.8372], ["Ga", 0.8899, 0.5719, 0.8001], ["O", 0.7592, 0.546, 0.8592], ["O", 0.2021, 0.3687, 0.6129], ["O", 0.7148, 0.1613, 0.807], ["O", 0.1879, 0.8265, 0.9656], ["Ga", 0.6072, 0.156, 0.7368], ["Ga", 0.6181, 0.5573, 0.7905], ["O", 0.3087, 0.4435, 0.7167], ["N", 0.1613, 0.3533, 0.8216], ["O", 0.5615, 0.596, 0.6564], ["Ga", 0.4929, 0.1599, 0.627], ["Si", 0.6927, 0.1411, 0.8406], ["N", 0.989, 0.4989, 0.9633], ["Si", 0.2913, 0.0612, 0.7283], ["O", 0.4319, 0.3905, 0.8491], ["Ga", 0.083, 0.9825, 0.8773], ["O", 0.2298, 0.2417, 0.9194], ["Ga", 0.0865, 0.5097, 0.649], ["N", 0.3245, 0.1447, 0.613], ["Ga", 0.1367, 0.8355, 0.6832], ["Ga", 0.4952, 0.5875, 0.7327], ["O", 0.0114, 0.0053, 0.9645], ["Ga", 0.7595, 0.7227, 0.845], ["Ga", 0.1702, 0.5334, 0.8408], ["O", 0.4466, 0.8687, 0.6647], ["O", 0.5434, 0.8311, 0.8023], ["Ga", 0.9874, 0.1754, 0.837], ["N", 0.0181, 0.0075, 0.6132], ["O", 0.2342, 0.7328, 0.7719], ["O", 0.671, 0.3485, 0.9641], ["O", 0.6603, 0.3166, 0.61], ["N", 0.025, 0.5095, 0.8109], ["N", 0.2968, 0.7627, 0.9178], ["N", 0.0934, 0.5788, 0.7159], ["Ga", 0.8765, 0.1856, 0.6881], ["O", 0.8091, 0.0399, 0.6631], ["O", 0.6803, 0.4299, 0.8056], ["Ga", 0.1412, 0.2952, 0.8908], ["O", 0.8096, 0.5588, 0.9125], ["O", 0.6674, 0.7539, 0.7136], ["O", 0.0451, 0.3701, 0.9138], ["O", 0.6112, 0.1816, 0.6556], ["O", 0.6929, 0.0706, 0.7078], ["O", 0.1783, 0.9864, 0.6591], ["Ga", 0.2651, 0.5898, 0.705], ["Ga", 0.4097, 0.8768, 0.7814], ["N", 0.5932, 0.5187, 0.7524], ["N", 0.9105, 0.3576, 0.6682], ["Si", 0.3224, 0.8067, 0.952], ["O", 0.2475, 0.9609, 0.8663], ["N", 0.576, 0.9947, 0.7586], ["O", 0.7918, 0.5714, 0.7007], ["N", 0.4938, 0.5479, 0.9162], ["O", 0.7892, 0.928, 0.7616], ["O", 0.2294, 0.1738, 0.7271], ["O", 0.9196, 0.6191, 0.7608], ["Si", 0.506, 0.7984, 0.8367], ["Ga", 0.9029, 0.8969, 0.7886], ["O", 0.1484, 0.8457, 0.6109], ["Ga", 0.4523, 0.5626, 0.8782], ["Ga", 0.8016, 0.2943, 0.6342], ["Ga", 0.1643, 0.5699, 0.9025], ["O", 0.3281, 0.1727, 0.9649], ["O", 0.3419, 0.077, 0.7615], ["Si", 0.3296, 0.3616, 0.8199], ["Ga", 0.7216, 0.6849, 0.6852], ["Ga", 0.9628, 0.6613, 0.6282], ["N", 0.4484, 0.1039, 0.7111], ["Ga", 0.7485, 0.5058, 0.7392], ["N", 0.2459, 0.4919, 0.8762], ["N", 0.6681, 0.8281, 0.6146], ["O", 0.8529, 0.1727, 0.9646]]}, "definitions": "The barrier for holes is the channel's valence edge less the insulator's, and that for electrons is the insulator's conduction edge less the channel's. By our own rule, the glass's valence edge passes over one filled level for every 20 anions, which in oxides usually puts it 0.2 to 0.7 eV under the highest, and with nitrogen can put it further. Its conduction edge passes over up to as many empty levels that are spread over fewer than ten atoms.", "run_times": ["r²SCAN and HSE06 on the channel's crystal (8 atoms): 8 s on 16 vCPUs (Intel Xeon).", "melt, quench and vibrations of the glass with PET-MAD, 6 runs (127 atoms): 2,746 to 3,170 s each on 4 vCPUs (AMD EPYC).", "r²SCAN relaxation of the glass in the DFT code, 6 runs (127 atoms): 212 to 664 s each on 16 vCPUs (Intel Xeon).", "levels of the glass in the DFT code, once with HSE06 and twice with dielectric-dependent PBE0, 6 runs (127 atoms): 625 to 911 s each on 16 vCPUs (Intel Xeon).", "melt and quench of the insulator on the channel with PET-MAD, 10 runs (298 atoms): 1,066 to 2,750 s each on 16 vCPUs (AMD EPYC, Intel Xeon).", "r²SCAN relaxation of the stack in the DFT code, 10 runs (394 atoms): 222 to 435 s each on 16 vCPUs (Intel Xeon)."]}